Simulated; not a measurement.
{"formula": "Hg2P2Se6", "space_group": "C2/c", "property": "band gap under pressure", "method": {"name": "r²SCAN+rVV10, from cells of slightly less and more volume with the shape and atoms relaxed, at 0 K", "program": "dft", "known_error": "In our tests of r²SCAN on nine mostly stiff crystals without moments, the gap's dE/d ln V was on average 1.0 eV from the measured one and its dE/dP 7 meV per GPa, though a soft crystal's error per GPa can be many times that."}, "notes": ["Its molecules, chains or layers are only weakly bound to one another, so the modulus, and any slope per GPa, is rough.", "The slopes leave out spin–orbit coupling, which can change them.", "The remaining notes are on the crystal's structure and ground state.", "The gap in r²SCAN+rVV10 is typically 20 to 30% too narrow, by our tests."], "values": {"gap_slope_with_pressure_meV_per_GPa": -52.9, "gap_slope_with_log_volume_eV": 1.23, "least_direct_gap_slope_with_log_volume_eV": 1.13, "hydrostatic_bulk_modulus_GPa": 23.3}, "measured": ["Measured: bulk modulus 29.7 GPa (synchrotron powder XRD in a diamond anvil cell at room temperature)."], "structure": {"cell": {"a": 6.572, "b": 11.445, "c": 13.691, "beta": 98.28}, "sites": [["Hg", "8f", 0.1765, 0.0918, 0.4393], ["P", "8f", 0.206, 0.2339, 0.9168], ["Se", "8f", 0.1188, 0.4186, 0.1227], ["Se", "8f", 0.1279, 0.1996, 0.6124], ["Se", "8f", 0.2142, 0.1096, 0.1583]], "relaxed_in": "r²SCAN+rVV10", "starting_structure": "a measured one from the Crystallography Open Database"}, "ground_state": {"method": "r²SCAN+rVV10", "program": "dft", "energy_above_hull_meV_per_atom": 0, "band_gap_eV": 1.41, "band_gap_with_spin_orbit_eV": 1.37, "magnetic_order": "none"}, "notes_on_the_results": {"notes": ["With 2% less and more volume (steps of 0.02 in ln V), and the shape and atoms relaxed, the pressure changes by +0.51 and −0.42 GPa, which is a bulk modulus of 23.3 GPa. Each 1% of volume changes a by 0.25%, b by 0.16% and c by 0.60%, and the angles too.", "The r²SCAN+rVV10 gap changes by −25 meV when squeezed and by +24 meV when stretched, so dE/d ln V is 1.23 eV and dE/dP is −52.9 meV per GPa.", "The least direct gap changes by −25 meV when squeezed and by +21 meV when stretched, so its dE/d ln V is 1.13 eV and its dE/dP is −48.6 meV per GPa."]}, "run_times": {"this_property": ["r²SCAN+rVV10 relaxation in a fixed cell, 9 runs (20 atoms, 105 k-points): from 23 s (1 step) to 4.5 min (9 steps) on 16 vCPUs (Intel Xeon), summing to 12 min.", "r²SCAN+rVV10 single point with band energies, 3 runs (20 atoms, 24 k-points): from 11 s (bands at 44 k-points) to 20 s (bands at 47 k-points) on 16 vCPUs, summing to 44 s.", "Together these used 3.5 vCPU-hours."]}}